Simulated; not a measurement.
{"formula": "BaMo3O10", "space_group": "P2_1/c", "property": "point defect", "of": {"defect": "Ta on Mo's site", "site": ["Mo", "4e", 0.3296, 0.6473, 0.6348]}, "method": {"name": "r²SCAN supercell at one k-point, searched from several starting structures in PBEsol, relaxed in VASP, given its energies by single points in our DFT code, corrected for its size, and set against HSE06's band edges", "program": "VASP 6.6.1 for the supercells' structures, with our DFT code for their energies, our DFT code for the band edges and the permittivity, and pydefect 0.10.1 for the correction", "known_error": "Twenty-four acceptors' levels were 0.26 eV from measured ones on average, and mostly too deep; formation energies were 0.5 eV off for Schottky and Frenkel pairs, nearly all in halides, and a like calculation of neutral oxygen vacancies was 0.8 eV off. All those tests but the oxygen vacancies' had VASP's energies for the supercells, and not our DFT code's. The cells weren't relaxed again in our DFT code, which would usually change the energies only slightly. A capture's relaxation and emission peak are more sensitive to that."}, "notes": ["Where Ta has a partly filled d or f shell, its levels are less sure, since r²SCAN misplaces such a shell.", "This Ta has no valence electron left to give once the defect's charge is −1, so at +1 the further holes are on the host's atoms. Only the nearest neighbours are listed, so longer bonds may be left out. In such a compound of Mo, HSE06's gap may be too wide as well as too narrow, and the levels' depths err with it. The edges' error also passes into the formation energies of charged states, and of those with a shallow or localised carrier.", "Spin–orbit coupling is left out, though it is strong in the 5d shell of Ta, so any level or spin that involves that shell is less sure.", "The remaining notes are on the crystal's structure and ground state.", "The gap in r²SCAN is typically 20 to 30% too narrow, by our tests."], "caution": "Some of these results are doubtful; see the notes after them.", "values": {"host_band_gap_eV": 3.76, "stable_charges": [2, 1, -1], "further_charges_may_be_stable": true, "transition_levels": [{"charges": "+2/+1", "above_valence_band_eV": 1.22, "below_conduction_band_eV": 2.54}, {"charges": "+1/-1", "above_valence_band_eV": 1.42, "below_conduction_band_eV": 2.34}], "formation_energy_with_fermi_level_at_valence_band_top_eV": {"+2": -0.63, "+1": 0.59, "0": 2.09, "-1": 3.43}, "formation_energy_with_fermi_level_in_mid_gap_eV": 1.55, "growth_for_these_energies": {"favours_the_defect": "most", "chemical_potentials_from_elements_at_0_K_eV": {"Ta": -8.15, "Mo": -4.98}, "in_equilibrium_with": ["the phases into which the crystal would decompose, in its place", "O₂ gas at 1000 K and 1 bar", "solid MoO₃ from the Materials Project", "solid Ta₂Mo₂O₁₁ from the Materials Project"]}, "unpaired_electrons": {"+2": 1, "+1": 0, "-1": 0}, "capture_of_a_carrier": {"charge_before": 0, "captures": "electron", "zero_phonon_line_eV": 2.42, "relaxation_energy_eV": null, "mean_phonon_energy_meV": null, "huang_rhys_factor": null, "classical_barrier_to_nonradiative_capture_eV": null, "emission_peak_if_radiative_eV": null, "emission_width_at_300_K_eV": null}}, "structure": {"cell": {"a": 7.064, "b": 7.571, "c": 15.137, "beta": 106.35}, "sites": [["Ba", "4e", 0.1779, 0.1278, 0.3165], ["Mo", "4e", 0.2818, 0.137, 0.6002], ["Mo", "4e", 0.3296, 0.6473, 0.6348], ["Mo", "4e", 0.3479, 0.6276, 0.4148], ["O", "4e", 0.1069, 0.1468, 0.6607], ["O", "4e", 0.111, 0.6113, 0.6617], ["O", "4e", 0.1466, 0.1297, 0.4877], ["O", "4e", 0.189, 0.6152, 0.3066], ["O", "4e", 0.1961, 0.6359, 0.4909], ["O", "4e", 0.3439, 0.6128, 0.1195], ["O", "4e", 0.3663, 0.1205, 0.1149], ["O", "4e", 0.4332, 0.6394, 0.9157], ["O", "4e", 0.4318, 0.1128, 0.929], ["O", "4e", 0.4954, 0.135, 0.7577]], "relaxed_in": "r²SCAN", "starting_structure": "a calculated one from the Alexandria database"}, "ground_state": {"method": "r²SCAN", "program": "our DFT code", "energy_above_hull_meV_per_atom": 6, "magnetic_order": "none"}, "notes_on_the_results": {"notes": ["Charges from +3 to −1 were calculated, in a supercell of 112 atoms whose images lie 10.4 Å apart. There, at one mean-value k-point, away from Γ, VASP relaxed 17 defect structures with PBEsol, and then, with r²SCAN, the best at each charge that the defect held. A relaxation stops, often at its first step in the second functional, once it is predicted to gain under 4 meV more in the first or 8 meV in the second, and that gain is counted. One that runs out of steps may have up to 50 meV left. The size correction (after Kumagai and Oba) uses a static permittivity of 10 to 39 by axis. Of three sites it is on the one that is lowest at a charge of −1, by 0.41 and 0.49 eV in PBEsol. Its other charges were started only there, and on another site its levels may differ.", "Aligned by the mean electrostatic potential, HSE06's valence-band top lies 0.71 eV below r²SCAN's, and its conduction-band bottom 0.31 eV above r²SCAN's, whose gap is 2.75 eV with the supercell's settings. Unless it is said below, a deep level stays put while those edges move, so its depth changes by that edge's shift.", "The formation energies and levels are from single points in our DFT code with r²SCAN, at the same k-point, on the structures that VASP relaxed: the perfect cell's and the defect's at charges of +3, +2, +1, 0 and −1. The elements' energies are our DFT code's too, as the chemical potentials are. The structures, the spins, the orbitals that decide which states count and the relaxation that follows a capture are VASP's. So are r²SCAN's own gap and band edges above, and the energy by which the perfect crystal traps a carrier, which therefore compares only roughly with the energies here.", "The level (+1/−1) takes more than one electron at once, but there the charge 0 lies 0.08 eV higher, so near that a negative U isn't shown.", "At a charge of −1, it has 5 O at 1.81 to 2.17 Å, where Mo had 5 O at 1.73 to 2.12 Å. At a charge of +1, it has 6 O at 1.86 to 2.11 Å, where Mo had 5 O at 1.73 to 2.12 Å, and lies 0.4 Å off the site, and one O atom has moved 0.9 Å off its site, and two O have formed a bond of 1.53 Å. At a charge of +2, with one unpaired electron and 85% of the atoms' spin on two O, it has 6 O at 1.85 to 2.18 Å, where Mo had 4 O at 1.73 to 2.08 Å, and lies 0.6 Å off the site, and one O atom has moved 1.1 Å off its site, and two O have formed a bond of 1.37 Å.", "These energies put the crystal 6 meV per atom above its competing phases of other formulas, which is within the functional's error, so it is taken as level with them, which narrows the chemical potentials' range or fixes them.", "At a charge of 0 the defect can capture an electron from the conduction-band bottom, which frees 2.42 eV. The energy that the atoms then give to phonons is too sensitive to the small forces that were left on the initial structure, so it isn't given, and nor is what follows from it. Any error in HSE06's gap passes into these energies. This capture is at the level (0/−1), 1.34 eV above the valence-band top and 2.42 eV below the conduction-band bottom. That isn't among the levels above, since the state at a charge of 0 misses being stable by 0.08 eV where it comes nearest. In that state, with one unpaired electron and 55% of the atoms' spin on one O, it has 6 O at 1.82 to 2.16 Å, where Mo had 6 O at 1.73 to 2.18 Å. Transitions within Ta's own d or f shells weren't calculated. The electron is taken from its band's edge, though by this method it first traps itself in this crystal, by 0.38 eV, which would lower the zero-phonon line by as much.", "These numbers aren't settled, and are only for information. With the Fermi level at the valence-band top, the formation energy came out at 0.54 eV at a charge of +3.", "O₂ is taken as no richer than at 1000 K and 1 bar, and all else is at 0 K. With the Fermi level less than 0.31 eV above the valence-band top, or less than 0.33 eV below the conduction-band bottom, its energy is below zero, so it would form until it had pushed the Fermi level back."]}, "run_times": {"this_property": ["Our DFT code, r²SCAN single point (56 atoms, 18 k-points): 12 s on 16 vCPUs (AMD EPYC).", "Our DFT code, HSE06 single point with band energies (56 atoms, 18 k-points, bands at 2 k-points): 11 min on 32 vCPUs (AMD EPYC).", "Our DFT code, r²SCAN single point with band energies (56 atoms, 24 k-points, bands at 4 k-points): 20 s on 16 vCPUs (AMD EPYC).", "Our DFT code, r²SCAN DFPT Γ-point phonons, permittivity and Born charges with their ground state (56 atoms, 24 k-points, further k-points of its own for the field's response): 6.3 min on 16 vCPUs (AMD EPYC).", "pydefect, finite-size charge corrections, 20 runs: 2 to 4 s each on 4 vCPUs, summing to 63 s.", "Our DFT code, r²SCAN single point, 6 runs (112 atoms, 1 k-point): from 48 s (charged cell) to 3.8 min (spin-polarised) on 4 vCPUs (Intel Xeon), summing to 14 min.", "Its runs, timed or not, include those on the perfect crystal, and any on an element, but not those behind its hull of competing phases."]}}